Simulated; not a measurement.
{"conductor": "Cu (fcc)", "grain_boundary": "asymmetric 52.2° boundary (3 -4 0)/(2 -11 10) (Σ75)", "guest": "F", "series": ["One F atom in each repeat of the asymmetric 52.2° boundary (3 -4 0)/(2 -11 10) (Σ75) of Cu (fcc)"], "method_of_the_energies": "Plane-wave PAW DFT in our DFT code, at 0 K, without vibrations or spin–orbit coupling. The periodic cell has 251 atoms, and two boundaries about 15 Å apart, which an inversion makes alike. r²SCAN relaxed its atoms (to 0.015 eV/Å, on a coarser mesh, and without the program's test for saddles) and its third vector. The energies are single points on a mesh of 20 k-points in the whole zone, in a single layer along the normal, with a Gaussian smearing of 0.15 eV extrapolated to none, and with the search for lower electronic states on. Those in PBEsol and RPBE are on r²SCAN's structures, scaled evenly to each method's own bulk volume. The plane waves fade out smoothly around 570 eV in r²SCAN, 510 eV in PBEsol and 510 eV in RPBE. The segregation energy is the cost of moving the guest to the boundary from the perfect crystal, so a negative one favours the boundary. In the perfect crystal the guest has the lowest of 3 forms that r²SCAN relaxed, in holes that a learned potential proposed or in an atom's place. That cell is fixed, and has 144 sites and 78 k-points. Any of the host's atoms that are gained or lost count at the bulk's energy. The clean boundary has the same cutoffs and k-points.", "method_of_the_resistance": "Landauer transmission at zero bias between two semi-infinite perfect crystals, from plane-wave PAW DFT in our DFT code, in r²SCAN, PBEsol and LAK (the meta-GGA of Lebeda, Aschebrock and Kümmel), all on one structure. The junction's potential comes from a slab of 379 atoms, with about 15 Å or more of each crystal, k-points that span 38 Å or more, a Gaussian smearing of 0.1 eV and no search for lower electronic states. Each crystal's potential comes from a bulk run of its own. The plane waves fade out smoothly around 570 eV in r²SCAN, 510 eV in PBEsol and 570 eV in LAK. The conductance per area, G, is averaged over the electrons' energies at 300 K, with the atoms at rest, and is summed over 62 inequivalent k-points in r²SCAN, on a fixed mesh of 12×10. With G₁ and G₂ the perfect crystals' ballistic conductances, the specific resistance is 1/G − (1/G₁ + 1/G₂)/2, a formula that takes the arriving electrons' directions to be randomised. 1 fΩ m² is 10⁻¹⁵ Ω m². The junction is one boundary of the periodic cell, cut midway to the next on each side, and not relaxed again. The program's second, refined self-consistent run was left out.", "structure_found_by": "The clean boundary is the lowest that r²SCAN relaxed after a search on learned potentials. The learned potential PET-MAD relaxed one F atom in each of 176 of the boundary's holes, which gave 62 unlike sites that lie within 4 Å of its plane and beside a disturbed atom. This series takes that potential's three lowest, and others spread evenly over its ranks. This one was number 57 from the lowest, and r²SCAN relaxed it, with no annealing. The guests repeat with the cell.", "tests": "For three lone O and C atoms at such boundaries in Ru and Cu, finer meshes at the boundary changed the segregation energy by at most 0.025 eV (2.5%). A finer sum over k-points, with 15 Å of each crystal in place of 11, changed the added resistance by at most 3% of itself. Thicker grains weren't tested with a guest. Without one, grains about 1.7 times as thick changed the resistance by 7% in MoSi2, by 4% in Cu and by under 2% in seven other conductors. On 15 ordered grain boundaries in 11 conductors, 25 Å of each crystal in the slab changed the resistance by at most 0.5%. As a second code, SIESTA with TBtrans repeated 21 of our smaller general boundaries and faults in PBEsol, on the same structures and by the same formula. Of those, 9 had guests, and all were drawn at random. Our DFT code's whole resistance differed from SIESTA's by a median 0.9%, and by at most 19%.", "lab_check": "We found no usable measurement of what a known amount of an impurity adds to a boundary's resistance. On elemental metals' clean boundaries this method missed its lab check, as in earlier studies, since real polycrystals resisted up to several times as much. These energies haven't been compared with measurements.", "geometry": {"chosen": "At random, from the boundaries with unlike planes on the two sides that fit a small periodic cell, are turned by over 15° and lie over 10° from a symmetric one, leaving out those near Σ3 to Σ11. It stands for a general boundary, but isn't a draw from a real film's.", "lower grain": {"plane": "(3 -4 0)", "along_x": "[4 3 1]"}, "upper grain": {"plane": "(2 -11 10)", "along_x": "[5 0 -1]"}, "disorientation_deg": 52.2, "that_smallest_equivalent_rotation's_axis_from_the_boundary's_normal_deg": 90, "sigma": 75, "largest_strain_of_either_grain_in_the_plane_percent": 0.0, "r²SCAN_lattice_constants_A": [3.576, 3.576, 3.576]}, "doubts": ["Some of these results are doubtful; see the notes after them."], "guests_per_nm2": 1.04, "segregation_energy_eV": {"r²SCAN": -1.08, "PBEsol": -1.03, "RPBE": -0.88}, "resistance": {"r²SCAN": {"specific_resistance_fOhm_m2": 0.255, "conductance_per_fOhm_m2": 0.9003, "perfect_crystal's_ballistic_conductance_per_fOhm_m2": 1.17, "percent_of_channels_reflected": 22.9, "percent_that_must_reflect_for_want_of_a_channel_at_the_same_wavevector_of_this_cell": 3.0, "change_in_the_resistance_on_every_other_k_point_percent": 1.2}, "PBEsol": {"specific_resistance_fOhm_m2": 0.252, "conductance_per_fOhm_m2": 0.9032, "perfect_crystal's_ballistic_conductance_per_fOhm_m2": 1.17, "percent_of_channels_reflected": 22.7, "percent_that_must_reflect_for_want_of_a_channel_at_the_same_wavevector_of_this_cell": 3.0, "change_in_the_resistance_on_every_other_k_point_percent": 1.1}, "LAK": {"specific_resistance_fOhm_m2": 0.26, "conductance_per_fOhm_m2": 0.8946, "perfect_crystal's_ballistic_conductance_per_fOhm_m2": 1.17, "percent_of_channels_reflected": 23.3, "percent_that_must_reflect_for_want_of_a_channel_at_the_same_wavevector_of_this_cell": 3.0, "change_in_the_resistance_on_every_other_k_point_percent": 0.8}}, "its_range_across_methods_as_percent_of_their_mean": 3.4, "resistivity_that_one_such_boundary_across_a_line_every_10_nm_would_add_uOhm_cm": {"r²SCAN": 2.55, "PBEsol": 2.52, "LAK": 2.6}, "the_clean_boundary": {"r²SCAN_energy_J_m2": 0.93, "specific_resistance_fOhm_m2": {"r²SCAN": 0.196, "PBEsol": 0.195, "LAK": 0.202}}, "added_resistance": {"fOhm_m2": {"r²SCAN": 0.059, "PBEsol": 0.057, "LAK": 0.059}, "as_percent_of_the_clean": {"r²SCAN": 30.0, "PBEsol": 29.0, "LAK": 29.0}, "agreement": "Every method has the resistance rise.", "fOhm_m2_on_every_other_k_point": {"r²SCAN": 0.059, "PBEsol": 0.057, "LAK": 0.059}}, "the_boundary": {"about": "In r²SCAN, against the perfect crystal with as many atoms. An atom is disturbed if its dozen or so nearest neighbours lie, as a root mean square, over 0.25 Å from their places on either side. Those counts, the distances and the holes are of the host's atoms alone. A guest's neighbours reach to 1.25 times its shortest bond to another element, allowing for the atoms' sizes.", "guests": [{"height_over_the_boundary's_plane_A": -0.2, "neighbours_A": [["Cu", 2.04], ["Cu", 2.05], ["Cu", 2.08], ["Cu", 2.45], ["Cu", 2.49]], "Voronoi_volume_A3": 11.6, "Bader_charge_e": -0.76}], "the_guest_in_the_bulk": {"sort": "in an atom's place", "neighbours_A": [["Cu", 2.24], ["Cu", 2.27], ["Cu", 2.28], ["Cu", 2.55], ["Cu", 2.57], ["Cu", 2.58], ["Cu", 2.6], ["Cu", 2.61], ["Cu", 2.62]], "Voronoi_volume_A3": 11.7, "Bader_charge_e": -0.76}, "farthest_that_a_host_atom_moved_A": 1.02, "with_the_guests": {"repeat's_area_A2": 95.9, "excess_volume_A3_per_A2": 0.3, "disturbed_atoms_per_nm2": 36.5, "thickness_of_their_layer_A": 5.5, "change_in_pairs_within_3.05_A_per_nm2": {"Cu–Cu": -15.6}, "shortest_distances_A": {"Cu–Cu": {"here": 2.29, "in_the_bulk": 2.53}}, "roomiest_hole's_distance_to_its_atoms_A": {"here": 2.21, "in_the_bulk": 1.79}}, "clean": {"repeat's_area_A2": 95.9, "excess_volume_A3_per_A2": 0.21, "disturbed_atoms_per_nm2": 38.6, "thickness_of_their_layer_A": 5.9, "change_in_pairs_within_3.05_A_per_nm2": {"Cu–Cu": -10.4}, "shortest_distances_A": {"Cu–Cu": {"here": 2.29, "in_the_bulk": 2.53}}, "roomiest_hole's_distance_to_its_atoms_A": {"here": 2.0, "in_the_bulk": 1.79}}}, "structure": {"repeat_in_the_plane_A": [[9.1162, 0.0, 0.0], [2.1037, 10.5187, 0.0]], "lower_crystal": {"fills_the_heights_below_A": -0.179, "vectors_A": [[0.7012, 3.5062, 0.0], [-8.415, 3.5062, 0.0], [-2.4544, 0.4909, 0.3576]], "atoms_A": [["Cu", 9.817, 3.506, 0.0]]}, "atoms_between_A": [["Cu", 0.694, 3.5, -0.006], ["Cu", 0.0, 0.0, 0.0], ["Cu", 1.409, 7.019, 0.006], ["Cu", 8.069, 7.508, 0.356], ["Cu", 6.657, 0.489, 0.367], ["Cu", 7.362, 4.0, 0.375], ["Cu", 5.612, 7.996, 0.707], ["Cu", 4.201, 0.978, 0.708], ["Cu", 4.91, 4.49, 0.716], ["Cu", 2.454, 4.987, 1.05], ["Cu", 3.157, 8.488, 1.06], ["Cu", 1.747, 1.463, 1.071], ["Cu", 9.814, 8.979, 1.435], ["Cu", 8.401, 1.956, 1.438], ["Cu", 9.125, 5.485, 1.438], ["Cu", 6.67, 5.974, 1.791], ["Cu", 5.959, 2.459, 1.791], ["Cu", 7.355, 9.457, 1.798], ["Cu", 4.209, 6.461, 2.12], ["Cu", 3.503, 2.949, 2.142], ["Cu", 4.899, 9.943, 2.147], ["Cu", 1.045, 3.439, 2.461], ["Cu", 2.438, 10.435, 2.497], ["Cu", 1.759, 6.966, 2.507], ["Cu", 8.422, 7.448, 2.865], ["Cu", 7.731, 3.958, 2.87], ["Cu", 6.981, 0.394, 2.882], ["Cu", 4.536, 0.897, 3.182], ["Cu", 5.951, 7.92, 3.221], ["Cu", 5.277, 4.449, 3.223], ["Cu", 2.804, 4.935, 3.521], ["Cu", 2.099, 1.375, 3.567], ["Cu", 3.496, 8.412, 3.575], ["Cu", 8.732, 1.873, 3.902], ["Cu", 9.501, 5.448, 3.948], ["Cu", 10.149, 8.903, 3.964], ["Cu", 6.32, 2.409, 4.25], ["Cu", 7.05, 5.944, 4.314], ["Cu", 7.672, 9.338, 4.341], ["Cu", 4.546, 6.407, 4.621], ["Cu", 3.877, 2.906, 4.633], ["Cu", 5.226, 9.836, 4.682], ["Cu", 1.39, 3.362, 4.876], ["Cu", 2.76, 10.341, 4.992], ["Cu", 2.11, 6.915, 5.058], ["Cu", 8.114, 3.951, 5.367], ["Cu", 8.778, 7.377, 5.406], ["Cu", 7.275, 0.28, 5.418], ["Cu", 4.871, 0.832, 5.573], ["Cu", 5.694, 4.472, 5.731], ["Cu", 6.249, 7.804, 5.792], ["Cu", 3.114, 4.848, 5.957], ["Cu", 2.494, 1.303, 6.047], ["Cu", 3.823, 8.309, 6.156], ["Cu", 9.057, 1.825, 6.282], ["Cu", 9.869, 5.427, 6.52], ["Cu", 10.434, 8.821, 6.546], ["Cu", 6.654, 2.401, 6.634], ["Cu", 7.501, 5.999, 6.972], ["Cu", 7.973, 9.104, 6.998], ["Cu", 4.71, 6.217, 7.131], ["Cu", 4.342, 3.008, 7.152], ["Cu", 1.65, 3.232, 7.221], ["Cu", 5.556, 9.756, 7.304], ["Cu", 3.219, 10.241, 7.405], ["Cu", 2.404, 6.958, 7.746], ["Cu", 8.38, 3.794, 7.819], ["Cu", 5.249, 0.778, 7.833], ["F", 8.695, 0.881, 8.1], ["Cu", 6.195, 7.591, 8.348], ["Cu", 3.006, 4.683, 8.399], ["Cu", 6.115, 4.669, 8.461], ["Cu", 3.017, 1.542, 8.504], ["Cu", 9.36, 7.784, 8.639], ["Cu", 9.262, 10.287, 8.853], ["Cu", 9.83, 5.363, 9.025], ["Cu", 6.645, 2.361, 9.036], ["Cu", 3.952, 8.501, 9.114], ["Cu", 1.094, 2.915, 9.486], ["Cu", 4.408, 6.099, 9.6], ["Cu", 1.373, 0.36, 9.678], ["Cu", 7.437, 9.049, 9.757], ["Cu", 4.497, 3.356, 9.794], ["Cu", 7.68, 6.341, 9.841], ["Cu", 4.933, 0.945, 10.11], ["Cu", 8.07, 3.928, 10.261], ["Cu", 2.161, 6.921, 10.309], ["Cu", 10.896, 9.325, 10.374], ["Cu", 8.434, 1.444, 10.509], ["Cu", 2.508, 4.49, 10.776], ["Cu", 5.32, 9.952, 10.859], ["Cu", 5.76, 7.543, 10.905], ["Cu", 2.811, 1.944, 10.976], ["Cu", 5.979, 4.945, 11.118], ["Cu", 9.11, 7.917, 11.278], ["Cu", 8.843, 10.458, 11.385], ["Cu", 6.334, 2.483, 11.446], ["Cu", 9.491, 5.48, 11.554], ["Cu", 3.579, 8.471, 11.799], ["Cu", 0.72, 2.994, 11.898], ["Cu", 1.061, 0.462, 12.009], ["Cu", 3.93, 6.026, 12.056], ["Cu", 4.232, 3.511, 12.324], ["Cu", 7.087, 9.033, 12.361], ["Cu", 7.404, 6.494, 12.467], ["Cu", 4.584, 1.003, 12.48], ["Cu", 7.739, 4.028, 12.769], ["Cu", 10.545, 9.487, 12.863], ["Cu", 1.796, 7.02, 12.899], ["Cu", 8.083, 1.514, 12.95], ["Cu", 2.137, 4.544, 13.231], ["Cu", 4.958, 10.034, 13.381], ["Cu", 5.328, 7.551, 13.421], ["Cu", 2.48, 2.04, 13.443], ["Cu", 5.648, 5.056, 13.661], ["Cu", 8.81, 8.039, 13.867], ["Cu", 6.354, 0.042, 13.895], ["Cu", 5.982, 2.562, 13.903], ["Cu", 9.155, 5.559, 14.098], ["Cu", 3.203, 8.568, 14.346], ["Cu", 9.489, 3.069, 14.367], ["Cu", 0.728, 0.56, 14.43], ["Cu", 3.552, 6.085, 14.555], ["Cu", 3.886, 3.596, 14.837], ["Cu", 6.72, 9.094, 14.866], ["Cu", 4.247, 1.094, 14.932], ["Cu", 7.065, 6.592, 15.006]], "upper_crystal": {"fills_the_heights_above_A": 15.141, "vectors_A": [[9.1162, 0.0, 0.0], [2.1037, 10.5187, 0.0], [0.3506, -2.5011, 0.1192]], "atoms_A": [["Cu", 7.051, 6.599, 15.082]]}}, "notes_on_the_results": {"doubts": ["The guest moved by 2.1 Å from the potential's site, and may now be at another of this series."]}, "run_times": ["relaxations of the guest in the boundary's holes, on the learned potential PET-MAD (251 atoms): 1,306 s on 32 vCPUs (AMD EPYC).", "r²SCAN relaxation of the boundary with its guest, in our DFT code (251 atoms): 1,559 s on 16 vCPUs (Intel Xeon 6975P-C).", "r²SCAN single points of the grains' perfect crystals, in our DFT code, 2 runs (1 atoms): 9 to 13 s each on one H200.", "r²SCAN relaxation of the clean boundary, in our DFT code (249 atoms): 10 s on one H200.", "relaxations of the guest in the perfect crystal's holes, on the learned potential PET-MAD (145 atoms): 173 s on 32 vCPUs (AMD EPYC).", "r²SCAN relaxation of the guest in the perfect crystal, in our DFT code, 3 runs (144 to 145 atoms): 14 to 16 s each on one H200.", "r²SCAN single point of the perfect supercell, in our DFT code, 2 runs (144 atoms): 8 to 85 s each on one H200.", "r²SCAN single point of the guest in the perfect crystal, in our DFT code (144 atoms): 121 s on one H200.", "PBEsol relaxation of the bulk, in our DFT code (1 atoms): 6 s on 16 vCPUs (AMD EPYC).", "PBEsol single point of the guest in the perfect crystal, in our DFT code (144 atoms): 52 s on one H200.", "PBEsol single point of the perfect supercell, in our DFT code (144 atoms): 35 s on one H200.", "RPBE relaxation of the bulk, in our DFT code (1 atoms): 6 s on 16 vCPUs (AMD EPYC).", "RPBE single point of the guest in the perfect crystal, in our DFT code (144 atoms): 65 s on one H200.", "RPBE single point of the perfect supercell, in our DFT code (144 atoms): 41 s on one H200.", "r²SCAN single point of the bicrystal with its guests, in our DFT code (251 atoms): 96 s on one H100.", "PBEsol single point of the bicrystal with its guests, in our DFT code (251 atoms): 58 s on one H100.", "PBEsol single points of the grains' perfect crystals, in our DFT code (1 atoms): 14 s on one H200.", "RPBE single point of the bicrystal with its guests, in our DFT code (251 atoms): 48 s on one H100.", "RPBE single points of the grains' perfect crystals, in our DFT code (1 atoms): 12 s on one H200.", "r²SCAN single point of the bicrystal, in our DFT code (249 atoms): 96 s on one H200.", "PBEsol single point of the bicrystal, in our DFT code (249 atoms): 43 s on one H200.", "RPBE single point of the bicrystal, in our DFT code (249 atoms): 45 s on one H200.", "r²SCAN transmission in our DFT code (379 atoms): 280 s on one H100.", "PBEsol transmission in our DFT code (379 atoms): 250 s on one H100.", "LAK transmission in our DFT code (379 atoms): 295 s on one H100.", "r²SCAN transmission in our DFT code (378 atoms): 254 s on one H200.", "PBEsol transmission in our DFT code (378 atoms): 226 s on one H200.", "LAK transmission in our DFT code (378 atoms): 264 s on one H200.", "r²SCAN relaxation of the boundary with its guests taken out again, in our DFT code (249 atoms): 1,297 s on 16 vCPUs (Intel Xeon)."]}